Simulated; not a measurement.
{"formula": "LiCo2TeO6", "space_group": "P1", "property": "effective masses", "method": {"name": "r²SCAN+U without spin–orbit coupling or phonons, as the bare bands' conductivity masses, averaged over each edge's carriers at 300 K", "program": "The DFT code and BoltzTraP2 26.3.1"}, "notes": ["A carrier's mass is the harmonic mean over directions.", "The distance to the next band is the least at one k-point, among the states within 0.1 eV of the edge.", "A density-of-states mass is that of one band with both spins which would hold as many carriers.", "The moments are held in their order, which a real crystal may have lost at 300 K. Another order, even of nearly the same energy, can halve or double a heavy mass.", "These masses can depend strongly on the U, and with the same U two codes differed by a quarter in one of our tests. Real carriers in such a crystal may hop as small polarons, which are left out.", "Coordinates of k are in the reciprocal axes of the conventional cell.", "The remaining notes are on the crystal's structure and ground state.", "In our tests on oxides, the gap in r²SCAN with a U missed measured ones by 0.5 eV on average, and was about as often too wide as too narrow.", "r²SCAN+U can choose the wrong magnetic order, or give one to a crystal that really has none.", "With a U, an order of the d orbitals can distort a crystal far more than it really does."], "caution": "Some of these results are doubtful; see the notes after them.", "values": {"electron_mass_mₑ": 5.5, "electron_masses_by_direction_mₑ": {"at 9° from c": 4.3, "at 23° from [110]": 5.1, "at 9° from [1−10]": 8.6}, "electron_density_of_states_mass_mₑ": 4.8, "effective_density_of_conduction_states_at_300_K_per_cm3": 2.6e+20, "conduction_bottom_at": "zone-boundary point k = (−0.5, 0.5, 0.5)", "distance_to_the_next_conduction_band_of_its_spin_eV": 0.12, "distance_to_the_conduction_bottom_of_the_other_spin_eV": 1.43, "hole_mass_mₑ": 6.5, "hole_masses_by_direction_mₑ": {"at 13° from [110]": 4.9, "at 4° from [1−10]": 6.8, "at 12° from the normal to the ab plane": 9.3}, "hole_density_of_states_mass_mₑ": 6.8, "effective_density_of_valence_states_at_300_K_per_cm3": 4.5e+20, "valence_top_at": "zone-boundary point k = (0, 0.5, −0.5)", "distance_to_the_next_valence_band_of_its_spin_eV": 0.02, "distance_to_the_valence_top_of_the_other_spin_eV": 0.09}, "structure": {"cell": {"a": 5.096, "b": 5.136, "c": 5.43, "alpha": 91.66, "beta": 116.43, "gamma": 119.27}, "sites": [["Li", "1a", 0, 0, 0], ["Co", "1a", 0.4428, 0.2089, 0.6623], ["Co", "1a", 0.4579, 0.7203, 0.1769], ["Te", "1a", 0.0512, 0.514, 0.5759], ["O", "1a", 0.2399, 0.8998, 0.8504], ["O", "1a", 0.2499, 0.7753, 0.3734], ["O", "1a", 0.5202, 0.6044, 0.856], ["O", "1a", 0.5919, 0.438, 0.3661], ["O", "1a", 0.9395, 0.3193, 0.8455], ["O", "1a", 0.9416, 0.1301, 0.3687]], "relaxed_in": "r²SCAN+U (U = 2.3 eV on Co)", "starting_structure": "a calculated one from the Alexandria database"}, "ground_state": {"method": "r²SCAN+U", "program": "dft", "energy_above_hull_meV_per_atom": 87, "magnetic_order": "ferrimagnetic", "kind_of_order_is_decided_in_this_method": false}, "notes_on_the_results": {"notes": ["HSE06 puts the conduction bottom at zone-boundary point k = (0.5, −0.5, 0), so the electrons' masses may differ from these.", "The gap of these bands, 0.98 eV, is well under HSE06's, 1.84, but HSE06 can overstate the gaps of such compounds, so either may be the nearer.", "The remaining notes are on the crystal's structure and ground state.", "The crystal's relaxation began in space group R3 with 10 atoms in the primitive cell, and didn't keep that symmetry.", "The crystal lies 87 meV per atom above another structure of this formula, one from our own calculations in space group P31c."], "on_the_method": {"known_error": "We have no test on magnets or on bands as narrow as its electrons' and holes', whose masses depend strongly on the functional and the U, and whose real carriers often hop as small polarons."}}, "run_times": {"this_property": ["r²SCAN+U single point with band energies, 6 runs (10 atoms, 392 k-points, spin-polarised): from 21 s (bands at 260 k-points) to 56 s (bands at 320 k-points) on 16 vCPUs, summing to 4.0 min.", "BoltzTraP2, band interpolation and Boltzmann transport (10 atoms, 6 bands, 680 irreducible k-points): 19 s on 4 vCPUs (AMD EPYC).", "Together these used 65 vCPU-minutes."]}}